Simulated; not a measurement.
{"formula": "YZn4Si2", "space_group": "Cmmm", "property": "plasma frequency and Fermi velocity", "method": {"name": "r²SCAN", "program": "The DFT code and BoltzTraP2 26.3.1", "known_error": "In our tests on 28 metals, its plasma frequencies missed the measured ones by 13% in the median and were mostly too high, most of all in the magnets Fe and FeSn, at 1.7 and 2.6 times the measured."}, "notes": ["BoltzTraP2 interpolated the bands from 2040 irreducible k-points. The sums over the Fermi surface are at 300 K, without spin–orbit coupling. The plasma frequency is Drude's, unscreened. All electrons are taken to have one mean free path λ, which isn't calculated. Correlations that make electrons heavier are left out."], "values": {"plasma_frequency_eV": 4.94, "rms_fermi_velocity_1e5_m_per_s": 7.92, "resistivity_times_mean_free_path_1e-16_ohm_m2": 17.2, "lowest_plasma_frequency_eV": 4.32, "highest_plasma_frequency_eV": 5.68, "resistivity_times_mean_free_path_along_best_axis_1e-16_ohm_m2": 12.6, "resistivity_times_mean_free_path_along_worst_axis_1e-16_ohm_m2": 22.6}, "structure": {"cell": {"a": 3.975, "b": 14.554, "c": 3.971}, "sites": [["Y", "2a", 0, 0, 0], ["Zn", "4i", 0, 0.3111, 0], ["Zn", "4j", 0, 0.1838, 0.5], ["Si", "4j", 0, 0.4193, 0.5]], "relaxed_in": "r²SCAN", "starting_structure": "a calculated one from the Alexandria database"}, "ground_state": {"method": "r²SCAN", "program": "dft", "energy_above_hull_meV_per_atom": 91, "magnetic_order": "none"}, "notes_on_the_results": {"notes": ["The plasma frequency is 5.68 eV along b, 4.72 along a and 4.32 along c, with a root mean square of 4.94. On their own k-mesh, these sums have 0.24 states per eV and atom at the Fermi level.", "The resistivity times λ is 12.6 × 10⁻¹⁶ Ω m² along b, 19.8 along a and 22.6 along c, with a harmonic mean of 17.2."]}, "run_times": {"this_property": ["r²SCAN single point with band energies (7 atoms, 400 k-points, bands at 132 k-points): 14 s on 4 vCPUs (AMD EPYC).", "r²SCAN single point with band energies, 6 runs (7 atoms, 400 k-points): from 8 s (bands at 290 k-points) to 22 s (bands at 2,040 k-points) on 16 vCPUs (AMD EPYC), summing to 65 s.", "BoltzTraP2, band interpolation and Boltzmann transport, 4 runs (7 atoms, 5 bands): from 16 s (132 irreducible k-points) to 38 s (2,040 irreducible k-points) on 4 vCPUs (AMD EPYC), summing to 90 s.", "Together these used 24 vCPU-minutes."]}}